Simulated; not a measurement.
{"material": "amorphous Zn₇₈Si₂₂ oxide", "nominal_atomic_percent": {"O": 54.95, "Si": 9.91, "Zn": 35.14}, "how_its_cells_were_made": "The learned potential PET-MAD-S 1.6 cooled 6 melts of about 101 atoms (starting temperature 3600 to 3700 K) at 79 to 82 K/ps, with its pressure corrected to DFT's, to 45% of their starting temperature, and then to 300 K in a few ps. VASP, in r²SCAN+rVV10 without spin, then relaxed each glass's atoms and volume at 0 K. Springs kept the hot anions from pairing. So fast a quench leaves more disorder than a real glass has, and the composition may really crystallise or unmix.", "cell": "Number 3 of 6. One cell's values scatter about the glass's.", "atoms_in_the_cell": {"O": 56, "Si": 10, "Zn": 36}, "structure": {"method": "A learned potential's quench, last relaxed in r²SCAN+rVV10 by our DFT code.", "cubic_cell_side_angstrom": 10.653, "positions_angstrom": {"O": [[2.34, 8.98, 3.37], [7.87, 0.53, 2.76], [7.9, 8.32, 3.27], [2.53, 10.49, 8.29], [10.53, 9.15, 8.14], [8.46, 0.89, 8.36], [7.59, 9.0, 8.38], [5.8, 6.04, 1.86], [8.9, 3.78, 8.61], [0.41, 7.32, 4.11], [6.22, 6.12, 4.84], [9.47, 6.84, 9.19], [10.5, 9.69, 3.0], [1.56, 7.04, 7.39], [8.67, 5.16, 3.52], [0.9, 4.6, 9.11], [5.11, 9.85, 8.75], [6.59, 2.86, 2.73], [3.01, 2.96, 9.01], [0.38, 2.2, 6.57], [5.03, 4.42, 10.55], [4.94, 8.83, 3.27], [6.2, 10.65, 6.61], [1.13, 0.47, 1.1], [3.52, 7.2, 4.9], [9.83, 5.27, 6.59], [3.61, 9.83, 5.45], [4.0, 3.51, 2.55], [2.44, 6.2, 2.49], [0.81, 9.62, 5.48], [3.39, 1.84, 6.32], [4.05, 5.19, 7.48], [9.36, 9.87, 0.57], [4.12, 1.15, 0.39], [8.8, 0.4, 5.66], [8.9, 7.98, 5.87], [1.35, 1.5, 3.97], [6.03, 2.37, 8.58], [5.27, 3.37, 4.84], [0.7, 1.92, 9.39], [4.61, 1.1, 3.36], [0.79, 8.5, 0.8], [10.18, 5.16, 1.2], [6.0, 6.92, 10.03], [6.41, 9.92, 0.47], [7.87, 3.42, 6.18], [2.06, 4.59, 5.58], [2.72, 6.36, 10.55], [7.49, 1.78, 0.43], [7.57, 4.92, 0.05], [0.47, 3.98, 3.25], [9.12, 2.86, 2.17], [7.37, 5.66, 7.53], [5.7, 8.02, 6.88], [3.62, 9.24, 0.63], [1.82, 3.38, 0.69]], "Si": [[7.77, 1.95, 2.02], [6.19, 9.37, 7.61], [1.57, 3.23, 9.71], [0.14, 9.88, 1.38], [5.09, 2.65, 3.4], [3.7, 8.7, 4.3], [9.71, 4.35, 2.55], [8.5, 4.54, 7.19], [0.84, 8.88, 4.04], [6.11, 5.57, 0.32]], "Zn": [[7.26, 1.64, 6.91], [1.03, 5.05, 7.16], [1.94, 1.58, 7.65], [9.9, 2.09, 8.16], [2.59, 7.79, 1.27], [1.15, 2.16, 2.16], [3.07, 0.89, 4.6], [7.29, 7.08, 6.14], [1.64, 9.07, 7.28], [3.77, 3.72, 6.06], [2.74, 6.25, 8.72], [9.16, 6.97, 4.14], [7.74, 9.45, 1.73], [5.51, 0.9, 9.78], [10.63, 0.76, 5.23], [6.21, 7.33, 3.3], [10.15, 7.28, 7.26], [1.91, 6.07, 4.36], [7.07, 4.36, 4.6], [7.35, 3.21, 9.77], [3.88, 3.01, 0.64], [9.58, 5.12, 10.02], [2.6, 0.02, 10.29], [1.46, 5.38, 1.01], [8.15, 9.92, 4.35], [9.06, 9.92, 7.22], [10.42, 8.35, 9.85], [8.04, 0.08, 10.02], [0.88, 3.2, 4.96], [4.17, 0.2, 7.07], [5.13, 8.58, 10.34], [4.71, 6.44, 6.2], [4.73, 10.42, 1.84], [4.09, 5.41, 2.35], [7.59, 7.07, 8.95], [4.76, 3.83, 8.64]]}}, "density": {"method": "The volume that VASP's r²SCAN+rVV10 gave after the learned potential's quench.", "known_error": "It was 4% from the measured density (root mean square) in 45 oxide glasses and dense films.", "g_per_cm3": 4.85}, "thermal_conductivity": {"method": "Calculated by the harmonic theory of Allen and Feldman, in r²SCAN+rVV10 without spin, by our plane-wave PAW DFT code. That relaxed the cell's atoms again at its volume, to 0.003 eV/Å, and found its force constants by perturbation theory, at 500 eV and Γ. They were interpolated to 4×4×4 wavevectors, with the long-ranged forces of the Born charges. A mode's diffusivity sums its couplings to the others by the heat flux, and we gave that sum's delta function a Gaussian's standard deviation of 1.1 meV, which is four spacings of the lower half of the modes. The modes have Bose–Einstein statistics, and the structure is frozen at every temperature. Anharmonicity, the long free paths of sound waves, any electrons' heat and a film's interfaces are left out.", "known_error": "It usually reads low, and it failed its check on films. For about 55 bulk oxide glasses at room temperature, it gave a median 0.8 of the measured value, and 0.65 to 1.1 for eight in ten. About a quarter of those were measured as diffusivities, which we multiplied by our own heat capacities. For 19 oxide and nitride films the median was 0.8 too, but that range was 0.5 to 1.6, and it predicted the changes between one laboratory's films no better than assuming none. In–Zn and In–Ga–Zn oxides read 0.45 to 0.75, and no oxide of Hf or Zr could be checked. Other temperatures are nearly unchecked, and the cold values can be much lower still, as Si₃N₄'s was at 100 K.", "at_300_k_w_per_m_k": 0.726, "along_x_y_and_z_at_300_k_w_per_m_k": [0.696, 0.75, 0.732], "by_temperature_w_per_m_k": {"100 K": 0.45, "150 K": 0.567, "200 K": 0.641, "250 K": 0.691, "300 K": 0.726, "400 K": 0.77, "500 K": 0.796, "600 K": 0.811}}, "dielectric_response": {"method": "Perturbation theory in r²SCAN+rVV10 by our DFT code, on a shifted 2×2×2 mesh, with the ions' part from the harmonic modes at Γ. One soft mode can dominate that part in a cell.", "known_error": "These weren't themselves checked against measurements. In 356 oxide cells both constants were a median 2% above those of a method in VASP, whose static constant erred by about 25% against measured oxides. That one was 1.6 to 1.8 times too high for five of nine films with much La or Zr, and only 0.4 to 0.6 of the four highest measured constants, those of Nb₂O₅, SrTa₂O₆, LaLuO₃ and a bismuth borate.", "electronic_dielectric_constant": 3.52, "static_dielectric_constant": 11.5, "mean_born_charges_e": {"O": -1.91, "Si": 3.18, "Zn": 2.09}}, "run_times": ["r²SCAN+rVV10 relaxation, perturbation theory with a field and Allen–Feldman sums in our DFT code (102 atoms): 666 s on 16 vCPUs (AMD EPYC)."]}